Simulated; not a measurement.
{"title": "an adsorbed NbBr₄ taking Br from the terrace, and leaving as NbBr₅, on Nb(110) with 1 Br on the cell's terrace", "sort": "a metal adatom's uptake of a ligand, and its desorption", "process": "chemical etching, by neutral molecules or atoms in a vacuum, with no ions, light or solvent", "equation": "*NbBr₄ + *Br → NbBr₅(g)", "notation": "A star marks an atom or group that is bound to the metal, and (g) one molecule in the gas. The adatom is written with every ligand that touches it, whether or not that also touches the terrace.", "surface": "Nb(110), with one Nb adatom as *NbBr₄, and 1 further Br on the terrace in each cell (0.8 per nm²). A learned potential relaxed 240 arrangements, and DFT 3 of the lowest that have just those ligands on the adatom, a further Br near it and a whole terrace. The lowest that kept those ligands and the terrace in DFT is used, and another form may be lower.", "series": [{"series": "A metal's adatom takes a ligand from the terrace and desorbs (the element that it takes: Br; the atoms of that element that it already has: 4; its other ligands, which are O atoms: 0; the atoms of that element on the cell's terrace: 1)", "what_changes": "the metal and its face", "here": "Nb on Nb(110)"}, {"series": "A metal's adatom takes a ligand from the terrace and desorbs (the metal and its face: Nb on Nb(110); the atoms of that element that it already has: 4; its other ligands, which are O atoms: 0; the atoms of that element on the cell's terrace: 1)", "what_changes": "the element that it takes", "here": "Br"}, {"series": "A metal's adatom takes a ligand from the terrace and desorbs (the metal and its face: Nb on Nb(110); the element that it takes: Br; its other ligands, which are O atoms: 0; the atoms of that element on the cell's terrace: 1)", "what_changes": "the atoms of that element that it already has", "here": 4}, {"series": "A metal's adatom takes a ligand from the terrace and desorbs (the metal and its face: Nb on Nb(110); the element that it takes: Br; the atoms of that element that it already has: 4; its other ligands, which are O atoms: 0)", "what_changes": "the atoms of that element on the cell's terrace", "here": 1}], "method": {"slab": "The slab was cut from the bulk crystal, with 4 atomic layers. The lowest 2 are held at the bulk's places. For this record DFT relaxed all but the 32 held atoms of the slab's 70 (Nb₆₅Br₅), in a periodic cell of 11.41 by 11.41 Å at 109° (1.23 nm²) that is 22.5 Å high.", "dft": "Plane-wave PAW DFT, with a cutoff of 510 eV (around which the plane waves fade out), a 3×3 mesh of k-points centred on Γ, Gaussian smearing of 0.2 eV and a dipole correction. Each gas is one molecule in a box, at the same cutoff. Structures were converged on r²SCAN+rVV10's own forces, to 0.03 eV/Å unless a doubt says otherwise, by our optimiser, in which a learned potential only chooses the next point. Each energy is then a single point with a search for lower electronic states, magnetic ones included. The values in rev-vdW-DF2 and RPBE are such single points on r²SCAN+rVV10's structures, and not those methods' own minima or saddles. RPBE has no dispersion term, so can put a state that dispersion binds, as it does a large adsorbed molecule, far too high.", "search": "Paths were searched with the potential PET-MAD (PET-MAD-S 1.6, learned from r²SCAN without spin), with D3(BJ) added. From 2 choices of reacting atoms it relaxed 240 poses with the bonds half made, tried to climb from 0 of them to saddles, and drove the bonds from 78 other starts, and found 0 paths. The choices were of these sorts: with Br pulled along the terrace; with Br pulled off the terrace. A path, or another reaction altogether, may exist. Beside those counts, a second search from 20 new starts, with another learned potential, offered DFT no further path.", "zero_point_terms": "They are harmonic, from the vibrations of 9 atoms at and around the reacting bonds, with all the others held."}, "known_errors": ["This sort of step hasn't been checked against measurements. In a related check of 14 measured bonds of H, O, Cl and I atoms to metals, r²SCAN+rVV10 overbound by a mean 12% (28% in the four with a halogen), where RPBE erred by 5%.", "In 25 such steps whose site and path were searched again, from other seeds and harder, the barrier moved by a mean 0.09 eV (16%). It fell by 0.1 to 0.2 eV in four, and rose by 0.1 to 0.5 eV in six. ", "Energies are electronic ones, extrapolated to no smearing, with no zero-point, thermal or entropy terms and no spin–orbit coupling. They hold for this slab and coverage, and the slab's size wasn't varied for this case.", "The adatom stands for one that a step edge, an ion or earlier etching has supplied, and the cost of making it isn't included. Real metals often etch through a thicker reacted layer, or as dimers and trimers, which weren't calculated."], "doubts": ["Some of these results are doubtful; see the notes after them."], "reacting_bonds": {"mechanism_searched": "The adatom binds one more Br, which may also stay bound to the terrace. The path ends at the adsorbed NbBr₅, if that has a minimum, and the desorption is then given only as an energy.", "bonds_to_form": ["Nb65–Br70"], "bonds_free_to_break_or_stay": ["Nb54–Br70", "Nb55–Br70"]}, "outcome": "No path for this step was found, so the barrier is unknown. The search ended thus: “The search with the potential found no path.” The product is the lowest that a separate search with the potential found, relaxed by DFT.", "values": [{"quantity": "barrier", "definition": "No path was found.", "eV": null}, {"quantity": "reaction energy", "definition": "The energy of the products apart less that of the surface before the step. It's negative where the step releases energy.", "eV": {"r²SCAN+rVV10": 8.61, "rev-vdW-DF2": 7.58, "RPBE": 5.19}, "agreement": "The slab's 2 methods with dispersion agree on the sign, and span 1.03 eV, or 12% of r²SCAN+rVV10's value. RPBE, without dispersion, has the same sign as r²SCAN+rVV10.", "zero_point_term_to_add_eV": {"r²SCAN+rVV10": -0.02}}, {"quantity": "reaction energy to the lowest adsorbed product found", "definition": "The energy of the lowest adsorbed product of a separate search, to which no path was calculated, less that of the surface before the step. In it the adatom is on 4 terrace atoms, and has Br at 2.56 Å (clear of the terrace), Br at 2.73 Å (on 3 terrace atoms), Br at 2.73 Å (on 3 terrace atoms), Br at 2.73 Å (on 3 terrace atoms) and Br at 2.73 Å (on 3 terrace atoms).", "eV": {"r²SCAN+rVV10": 0.94, "rev-vdW-DF2": 0.85, "RPBE": 0.65}, "agreement": "The slab's 2 methods with dispersion agree on the sign, and span 0.09 eV, or 10% of r²SCAN+rVV10's value. RPBE, without dispersion, has the same sign as r²SCAN+rVV10."}, {"quantity": "desorption energy from the lowest adsorbed product found", "definition": "The energy of the products apart less that of this adsorbed product. No barrier to it was searched for.", "eV": {"r²SCAN+rVV10": 7.67, "rev-vdW-DF2": 6.73, "RPBE": 4.54}, "agreement": "The slab's 2 methods with dispersion agree on the sign, and span 0.94 eV, or 12% of r²SCAN+rVV10's value. RPBE, without dispersion, has the same sign as r²SCAN+rVV10."}], "states": {"about": "All of these are r²SCAN+rVV10's, unless a key names another method. An atom's number is its place in the cell, and a bonded neighbour is any atom within about 1.3 times the sum of the covalent radii, which at a saddle can be a mere contact. Energies count from the surface before the step, with any arriving gas far away. Where a molecule has no bound empty level, its LUMO is a state of its box. A d band's centre is taken from 10 eV below the Fermi level to 5 eV above. The dipole is the whole cell's, and is positive where its positive end is on top.", "in_order": [{"state": "the surface before the step", "is": "a minimum", "energy_eV": 0.0, "lengths_Å": {"Nb65–Br70": 5.03, "Nb54–Br70": 2.77, "Nb55–Br70": 2.69}, "bonded_neighbours_Å": {"Nb54": "10 Nb at 2.76 to 3.28, Br70 2.77", "Nb55": "Br70 2.69, 10 Nb at 2.76 to 3.40", "Nb65": "Nb49 2.61, Nb64 2.69, Nb61 2.74, Nb52 3.39, Br66 2.74, Br67 2.74, Br68 2.79, Br69 2.90", "Br70": "Nb55 2.69, Nb50 2.71, Nb54 2.77"}, "bader_charges_e": {"Nb54": 0.13, "Nb55": 0.11, "Nb65": 0.58, "Br70": -0.66}, "work_function_eV": 3.85, "d_band_centres_from_the_fermi_level_eV": {"Nb54": 0.65, "Nb55": 0.58, "Nb65": 0.31}, "dipole_e_Å": 0.59}, {"state": "the surface after the step", "is": "a minimum", "bonded_neighbours_Å": {"Nb54": "10 Nb at 2.77 to 3.29", "Nb55": "10 Nb at 2.77 to 3.29"}, "bader_charges_e": {"Nb54": -0.11, "Nb55": -0.11}, "work_function_eV": 4.67, "dipole_e_Å": 0.04}, {"state": "the leaving gas", "is": "a molecule of NbBr₅", "lengths_Å": {"Nb65–Br70": 2.48}, "bonded_neighbours_Å": {"Nb65": "Br69 2.43, Br67 2.43, Br66 2.43, Br68 2.48, Br70 2.48", "Br70": "Nb65 2.48"}, "bader_charges_e": {"Nb65": 2.13, "Br70": -0.45}, "homo_lumo_gap_eV": {"r²SCAN+rVV10": 2.45}}]}, "structures": {"about": "Positions in Å of the reacting groups and the atoms that hold them, with the vacuum along +z. The minima and saddles are r²SCAN+rVV10's. The slab is periodic in its plane, so two bonded atoms may be printed a cell apart.", "the surface before the step": "Nb49 3.80 5.45 12.83; Nb50 2.83 8.03 13.09; Nb52 4.81 2.66 13.05; Nb53 6.75 5.40 12.91; Nb54 5.79 8.07 12.93; Nb55 4.82 10.78 12.97; Nb57 -2.01 5.43 12.93; Nb60 -1.06 2.63 12.88; Nb61 0.92 5.43 12.99; Nb62 -0.10 8.14 12.99; Nb63 2.86 -0.01 12.96; Nb64 1.83 2.73 12.96; Nb65 2.59 4.43 14.91; Br66 5.32 4.56 15.09; Br67 -0.09 3.86 15.07; Br68 3.23 1.72 15.15; Br69 1.38 7.04 15.21; Br70 4.35 9.14 15.04", "the surface after the step": "Nb49 3.80 5.38 12.90; Nb50 2.85 8.07 12.90; Nb52 4.75 2.69 12.90; Nb53 6.66 5.38 12.90; Nb54 5.71 8.07 12.90; Nb55 4.75 10.76 12.90; Nb57 9.51 5.38 12.90; Nb60 6.66 13.44 12.90; Nb61 0.95 5.38 12.90; Nb62 11.41 8.07 12.90; Nb63 10.46 10.76 12.90; Nb64 9.51 13.45 12.90"}, "notes_on_the_results": {"doubts": ["The program warned of the electronic state or energy of the lowest adsorbed product (density in vacuum)."]}, "run_times": ["search for an adatom's site with the learned potential PET-MAD and D3(BJ), 2 runs (70 atoms): 639 to 645 s each on 16 vCPUs (AMD EPYC).", "r²SCAN+rVV10 relaxation, with the learned potential PET-MAD choosing the steps, 7 runs (64 to 70 atoms): 167 to 407 s each on 16 vCPUs (AMD EPYC, Intel Xeon).", "r²SCAN+rVV10 single point, with a search for lower electronic states, 7 runs (64 to 70 atoms): 731 to 1,581 s each on 16 vCPUs (AMD EPYC, Intel Xeon).", "r²SCAN+rVV10 relaxations of a molecule in the DFT code, from several shapes and spins (6 atoms): 130 s on 8 vCPUs (AMD EPYC).", "search for the step's paths with the learned potential PET-MAD and D3(BJ), 2 runs (70 atoms): 616 to 1,009 s each on 16 vCPUs (AMD EPYC).", "starts for a second search with the learned potential PET-MAD and D3(BJ), 2 runs (70 atoms): 264 to 338 s each on 8 vCPUs (AMD EPYC).", "searches for saddles and their ends with a learned potential, and not DFT, 2 runs (70 atoms): 10 to 13 s each on one shared H100.", "search for the lowest product with the learned potential PET-MAD and D3(BJ) (70 atoms): 67 s on 16 vCPUs (AMD EPYC).", "r²SCAN+rVV10 relaxation of a molecule in the DFT code, with the learned potential PET-MAD choosing the steps, 2 runs (6 atoms): 36 s each on 8 vCPUs (Intel Xeon).", "r²SCAN+rVV10 single point of a molecule in the DFT code, with a search for lower electronic states, 2 runs (6 atoms): 67 s each on 8 vCPUs (Intel Xeon).", "rev-vdW-DF2 single point of a molecule in the DFT code, with a search for lower electronic states (6 atoms): 33 s on 8 vCPUs (Intel Xeon).", "RPBE single point of a molecule in the DFT code, with a search for lower electronic states (6 atoms): 17 s on 8 vCPUs (Intel Xeon).", "rev-vdW-DF2 single point, with a search for lower electronic states, 3 runs (64 to 70 atoms): 423 to 657 s each on 16 vCPUs (AMD EPYC, Intel Xeon).", "RPBE single point, with a search for lower electronic states, 3 runs (64 to 70 atoms): 356 to 528 s each on 16 vCPUs (AMD EPYC).", "r²SCAN+rVV10 force constants by finite differences in the DFT code, 2 runs (64 to 70 atoms): 669 to 1,855 s each on 16 vCPUs (AMD EPYC).", "r²SCAN+rVV10 force constants by finite differences in the DFT code (6 atoms): 203 s on 8 vCPUs (Intel Xeon)."]}